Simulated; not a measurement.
{"formula": "C17H13F4NO", "space_group": "P-1", "property": "refractive index and optical absorption", "method": {"name": "r²SCAN+rVV10 by independent particles, moved to HSE06's gap, without excitons, local fields, phonons or spin–orbit coupling", "program": "dft", "known_error": "In our tests on three crystals of molecules or rare-gas atoms the refractive index was 6 to 9% too high, partly because their relaxed cells are denser than the measured ones."}, "notes": ["Local fields, which are strong in a molecule or a molecular ion, would lower the index most along its bonds, and can halve the birefringence, though they hardly changed a carbonate's.", "The onsets rest on HSE06's gap, which is too narrow in such crystals, and leave out excitons, which lower a real edge and so take back much of that error, or reverse it. In our two tests, that gap lay 0.3 and 0.4 eV above the measured edge of absorption.", "Coordinates of k are in the reciprocal axes of the conventional cell.", "The remaining notes are on the crystal's structure and ground state.", "In a crystal of molecules, the gap in r²SCAN+rVV10 was typically 35 to 45% narrower than by G₀W₀ in our tests."], "structure": {"cell": {"a": 6.909, "b": 9.869, "c": 10.273, "alpha": 74.52, "beta": 87.88, "gamma": 78.48}, "sites": [["C", "2i", 0.0322, 0.0348, 0.307], ["C", "2i", 0.1374, 0.5271, 0.814], ["C", "2i", 0.1457, 0.5264, 0.6795], ["C", "2i", 0.1594, 0.3966, 0.9108], ["C", "2i", 0.1761, 0.4016, 0.6379], ["C", "2i", 0.1886, 0.2681, 0.8731], ["C", "2i", 0.1973, 0.2722, 0.736], ["C", "2i", 0.2147, 0.0234, 0.2202], ["C", "2i", 0.2104, 0.1299, 0.9755], ["C", "2i", 0.2587, 0.8827, 0.182], ["C", "2i", 0.2862, 0.7527, 0.2803], ["C", "2i", 0.2774, 0.8838, 0.0456], ["C", "2i", 0.3287, 0.6237, 0.2446], ["C", "2i", 0.3184, 0.7538, 0.0103], ["C", "2i", 0.3432, 0.6245, 0.1092], ["C", "2i", 0.3871, 0.1653, 0.3447], ["C", "2i", 0.4018, 0.0393, 0.2864], ["H", "2i", -0.0032, 0.139, 0.329], ["H", "2i", 0.0918, 0.9788, 0.7476], ["H", "2i", 0.0559, 0.9517, 0.4025], ["H", "2i", 0.1132, 0.6277, 0.8415], ["H", "2i", 0.1551, 0.3938, 0.0167], ["H", "2i", 0.1807, 0.4063, 0.5314], ["H", "2i", 0.2189, 0.1729, 0.7067], ["H", "2i", 0.2752, 0.7509, 0.3862], ["H", "2i", 0.3511, 0.523, 0.3224], ["H", "2i", 0.3313, 0.7568, 0.904], ["H", "2i", 0.3761, 0.5241, 0.081], ["H", "2i", 0.4488, 0.9437, 0.3694], ["H", "2i", 0.5202, 0.0428, 0.2125], ["O", "2i", 0.1686, 0.1448, 0.1005], ["N", "2i", 0.2605, 0.0107, 0.9431], ["F", "2i", 0.1223, 0.6533, 0.5845], ["F", "2i", 0.2825, 0.1519, 0.4602], ["F", "2i", 0.3036, 0.292, 0.2607], ["F", "2i", 0.4307, 0.8208, 0.6225]], "relaxed_in": "r²SCAN+rVV10", "starting_structure": "a measured one from the Crystallography Open Database"}, "values": {"refractive_index_at_long_wavelengths": 1.79, "electronic_permittivity": 3.21, "refractive_index_at_589_nm": 1.86, "refractive_index_at_589_nm_by_polarisation": {"along a": 1.54, "at 14° from c": 1.86, "at 30° from b": 2.14}, "birefringence_at_long_wavelengths": 0.486, "birefringence_at_589_nm": 0.608, "abbe_number": 13, "onset_of_direct_absorption_at_1_per_μm_eV": 3.61, "onset_above_band_gap_eV": 0.01, "onset_of_direct_absorption_at_10_per_μm_eV": 3.61, "direct_absorption_at_589_nm_per_μm": 0, "efficiency_of_an_ideal_solar_cell_0.5_μm_thick_by_direct_absorption_percent": 0.9}, "ground_state": {"method": "r²SCAN+rVV10", "program": "dft", "energy_above_hull_meV_per_atom": 253, "magnetic_order": "none"}, "notes_on_the_results": {"notes": ["Every transition is moved up by 0.70 eV, which makes the least direct gap 3.61 eV, as in HSE06. That is also its band gap, to within 0.02 eV.", "The transition across r²SCAN+rVV10's least direct gap, at the zone-boundary point k = (0, 0, 0.5), is allowed: its Kane energy 2|p|²/m is 1.05 eV, as a mean over polarisations.", "Some polarisation reaches 1 per μm at 3.61 eV, and at 4.59 eV all of them do, a spread of 0.99 eV. The first polarisation lies at 34° from b and the last at 4° from a, 84° apart. In between, the strongest absorption falls back to 0.04 per μm, at 4.29 eV.", "Up to 11 eV, the mean ε₂, smoothed by 0.1 eV, has peaks of 4.4 at 3.9 eV, 2.7 at 4.9 eV, 3.1 at 6.1 eV and 0.60 at 7.9 eV.", "The remaining notes are on the crystal's structure and ground state.", "Its volume ends 9% smaller than in the measured structure from which it began. The calculation leaves out thermal and zero-point expansion."]}, "run_times": {"this_property": ["HSE06 single point with band energies (72 atoms, 18 k-points, bands at 7 k-points): 47 s on 32 vCPUs (Intel Xeon).", "r²SCAN+rVV10 single point with independent-particle optics (72 atoms, 36 k-points, 286 bands, k·p interpolation between the k-points): 1.8 min on 16 vCPUs (Intel Xeon).", "r²SCAN+rVV10 single point with independent-particle optics (72 atoms, 36 k-points, 1 k-point for the optics, 99 empty bands): 53 s on 16 vCPUs (Intel Xeon).", "Together these used 68 vCPU-minutes."]}}